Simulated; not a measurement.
{"formula": "Zr", "space_group": "P6/mmm", "property": "barrier to an atom's migration", "of": {"atom": "Zr", "mechanism": "vacancy", "path": "the easiest"}, "method": {"name": "r²SCAN in a supercell, on paths from nudged elastic bands in the learned potential PET-MAD", "program": "The DFT code, with UPET 0.3.1 and ASE 3.30 for the paths", "known_error": "For vacancies in eight pure metals in our tests, plain r²SCAN missed measured barriers by 0.12 eV on average."}, "notes": ["The barrier is the least energy, above the lowest form of one isolated vacancy, at which the hops that were found join into an endless path. The energy to make the vacancy, its binding to other defects, and zero-point motion are left out.", "The supercell has 54 atoms and repeats every 10.8 Å, with the crystal's lattice held. The vacancy is neutral, since the crystal is a metal.", "The potential's own figures and the size corrections come from structures that the learned potential PET-MAD relaxed and DFT didn't. The potential was trained on r²SCAN.", "Each energy has its own size correction, for the strain between the defect and its periodic copies, which the potential finds in a cell of 216 atoms.", "An element's sites are numbered in the order in which the structure lists them.", "The search follows a limited number of forms and hops, and can miss a lower path.", "Fixed settings of the search for hops, unless a run says otherwise: BFGS relaxes the defect's forms to 0.015 eV/Å or for 150 steps, whichever comes first. Each hop is first relaxed halfway along, in up to 5 of the roomiest ways past the atoms in between. Only hops that may bear on a barrier, and a few more, get a band, by one of those ways. Another way gets one only if its middle lies below that band's top, so a lower way can be missed. A band starts with 5 to 9 images between its ends, and has springs of 1 eV/Å² and the improved tangent. FIRE moves it to 0.3 eV/Å or for 25 steps, and then, with its top image climbing and looser limits for the others, to 0.04 eV/Å or for 80 steps. A band that passes a resting place is split there. A top image that hasn't settled is then moved on its own, by BFGS. A hop is given up if its ends relax to other places, if over 0.12 eV/Å is left on its top image, or if an atom jumps over 2.2 Å between images. In a larger cell BFGS relaxes each form and saddle to 0.01 eV/Å or for 110 steps, with a saddle kept from moving along its band. Any band still running 120 minutes into the search is stopped, and so is any relaxation at 180 minutes.", "Fixed settings of DFT's correction of a hop: it takes up to 10 quasi-Newton steps, which start from the potential's force constants and move no atom over 0.2 Å. They end once the next is predicted to change the energy by under 0.02 eV, or 0.06 after the last that is allowed, and that change is added. A saddle whose first forces reach 0.15 eV/Å (rms) is also tested by a step off it, if any step is left."], "values": {"barrier_eV": 0.22, "path_crosses_the_crystal": "in the ab plane", "hops_calculated_in_DFT": [{"between": "Zr2 and Zr2", "length_Å": 2.91, "direction": "along ⟨1 −1 0⟩", "saddle_above_the_lowest_form_eV": 0.22}], "neighbours_of_the_moving_atom": {"at_the_limiting_saddle": "12 Zr at 3.08 to 3.41 Å", "nearest_other_atom_there": "Zr at 4.63 Å", "nearest_Zr_there_had_they_not_moved": "2.97 to 3.85 Å", "nearest_Zr_when_it_is_on_its_lattice_site": "11 at 2.91 to 3.31 Å"}, "size_correction_in_the_barrier_eV": -0.04, "by_the_learned_potential_alone": {"barrier_eV": 0.03, "energies_along_the_limiting_hop_without_size_correction_eV": [0.0, 0.02, 0.04, 0.07, 0.04, 0.02, 0.0], "limiting_hop_bows_by_Å": 0.0}}, "structure": {"cell": {"a": 5.039, "c": 3.157}, "sites": [["Zr", "1a", 0, 0, 0], ["Zr", "2d", "1/3", "2/3", 0.5]], "relaxed_in": "r²SCAN", "starting_structure": "a calculated one from the Materials Cloud three-dimensional crystals database, as copied in the data set Massive Atomic Diversity"}, "ground_state": {"method": "r²SCAN", "program": "dft", "energy_above_hull_meV_per_atom": 0, "magnetic_order": "none"}, "notes_on_the_results": {"notes": ["As the potential relaxes it, without DFT, the vacancy is lowest at Zr2. It is 1.83 eV higher at Zr1.", "On the potential's vacancy and saddle, r²SCAN found forces of 0.10 eV/Å (rms). Relaxing them in r²SCAN moved atoms by up to 0.10 Å. That took 1 step for the vacancy and 1 step for the saddle.", "Of 5 candidate hops, the potential has a finished band for 2. With no correction for the cell's size, it has the limiting hop's top at 0.07 eV. The lowest hop that this calculation left to the potential is one from Zr2 to Zr2, of 3.16 Å along c, with its top at 0.46 eV. Those with no finished band include one from Zr2 to Zr1, of 3.31 Å, whose roughly relaxed middle lies at 2.16 eV.", "Joining hops into one network in all three directions takes 0.36 eV, by a calculation that rests partly on structures which only the potential relaxed.", "In the supercell the potential has 0.07 eV for the saddle that limits its own easiest path, and on the same structures, with no atom moved, a second potential, PET-OMat, has 0.23 eV."]}, "run_times": {"this_property": ["The learned potential PET-MAD, relaxations and nudged elastic bands for a vacancy's hops, then single points of the smaller cell in PET-OMat (53 atoms, at least 2 paths, minima and saddles relaxed again with 215 atoms): 89 s on 16 vCPUs (AMD EPYC).", "The learned potential PET-MAD, finite-difference Hessian to precondition DFT's steps, 2 runs (53 atoms): 42 to 48 s each on 4 vCPUs (AMD EPYC).", "r²SCAN single point, 4 runs (53 atoms, 54 k-points): 54 to 58 s each on 16 vCPUs (AMD EPYC), summing to 3.7 min.", "Together these used 88 vCPU-minutes."]}}